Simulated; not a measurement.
{"material": "A free film of tetragonal (P4₂/nmc) HfO2 with (112) faces, 8 layers of cations thick, at its crystal's own lattice, with 4 × (H2O taken up) on each face of the cell", "series": ["A free film of tetragonal (P4₂/nmc) HfO2 with (112) faces, 8 layers of cations thick, at its crystal's own lattice, with both faces ended alike. What changes is the ending.", "A free film of HfO2 with faces that come from the fluorite cube's {110}, 8 layers of cations thick, at its crystal's own lattice, with 4 × (H2O taken up) on each face of the cell. What changes is the phase and its face.", "A free film of tetragonal (P4₂/nmc) HfO2 with (112) faces, 8 layers of cations thick, at its crystal's own lattice, with n × (H2O taken up) on each face of the cell. What changes is the number n.", "A free film of a compound in the phase tetragonal (P4₂/nmc) with (112) faces, 8 layers of cations thick, at its crystal's own lattice, with 4 × (H2O taken up) on each face of the cell. What changes is the compound."], "method": "Plane-wave PAW DFT in VASP 6.6.1, with static nuclei and a 600 eV cutoff, on a neutral periodic film of Hf16O40H16 with 14 Å of vacuum and a dipole correction. It was cut from the crystal's r²SCAN+rVV10 structure (indexed on a cell of 3.565, 3.565 and 5.157 Å at 90.0°, 90.0° and 90.0°), with a face of 5.042 × 7.212 Å at 90.0°. Energies are on a 2×1 k-mesh that is shifted off Γ. Levels are on a 2×2 one with Γ, which can miss a band's edge, and so are HSE06's energies, as differences from r²SCAN+rVV10's. One-shot HSE06 is HSE06's energy and levels on r²SCAN+rVV10's orbitals, without self-consistency. There is no vibrational energy, substrate or electrode. The learned potential PET-MAD, with an electrostatic term of ours, relaxed 923 arrangements of a face on 1 cut of the crystal, with the inside held, and then 85 whole films. It also relaxed 3 starts made from the forms that like films take at another thickness or strain, in a smaller cell or in a like compound. This film comes from such a start. With steps from PET-MAD, r²SCAN+rVV10 relaxed 3 structures, and this is the lowest that keeps the phase. The others ended +0.35 and -1.54 eV from it. No larger cell was searched, and no other phase unless this film or a like one fell into it. Every atom was free, with no symmetry. The other functionals' values are single points on that structure and on its crystal's. By our own marks, a film keeps its phase if at most a twentieth of its middle layers' bonds break, as few are new, and as vectors they lie within 0.3 Å of the crystal's on average, and keep 40% of the differences between their lengths. A bond that moves by over 1.2 Å counts as broken.", "known_errors": ["r²SCAN+rVV10's adsorption energies of water, with no vibrations, against 10 heats measured on oxides' powders: 39% off on average (our mark is 25%), and 10 are too large in size; the changes between them are 59% off (mark 50%), and 26 of 33 go the right way. This missed our marks.", "r²SCAN+rVV10's adsorption energies of water and ammonia, with no vibrations, against 6 from thermal desorption off single faces of TiO2 and MgO: 24% off on average (our mark is 25%), and 5 are too large in size; the changes between them are 40% off (mark 50%), and 6 of 6 go the right way. This met our marks.", "r²SCAN+rVV10's surface energies with water, against 7 measured on powders: 62% off on average (our mark is 25%), and 0 are too large in size; the changes between them are 92% off (mark 50%), and 13 of 17 go the right way. This missed our marks.", "The crystals' ionisation energies in HSE06, one-shot or self-consistent, against 9 from photoemission on oxides and GaN: 7% off on average (our mark is 10%), and 3 are too large in size; the changes between them are 71% off (mark 50%), and 24 of 27 go the right way. This missed our marks.", "A search with twice the effort, from another seed, found a lower form, by over 0.02 J/m², in 3 of 34 films with an ending or moved ions that keep their phase. The largest gain was 0.09 J/m², or 8% of their mean surface energy.", "The records give the forms so found, but a film with no such start may have missed as much.", "With hydrogen on the faces, the levels depend on which of several nearly tied arrangements is lowest. In 33 of our first 94 watered films with several forms, those within 0.1 eV of each other differed by over 0.5 eV in the vacuum's step, and by up to 1.9 eV, or 30% of an ionisation energy.", "In PBEsol, Quantum ESPRESSO's energies for each area differ from VASP's by 1.1% on average, in 82 of our bare films.", "On average over the 348 of our bare HfO2 films that had both, one-shot HSE06 differs from self-consistent HSE06 by 0.3% in the energy for each area, +0.05 eV (+0.6%) in the ionisation energy and +0.13 eV (+2.5%) in the gap.", "Another code, our DFT code, with its own PAW files, puts the polar, antipolar and tetragonal crystals' r²SCAN+rVV10 energies over the monoclinic's within 2.1 meV per cation of VASP's, and within 3.5%."], "doubts": ["Some of these results are doubtful; see the notes after them."], "thickness_at_the_crystal's_density_nm": 1.44, "r²SCAN+rVV10_phase": "Of the 96 bonds that its middle has as cut, it has broken 0, and it has made 0 new. As vectors they lie 0.07 Å from the crystal's, and have 110% of the differences between their lengths. The coordination there is 6.6. So it keeps its phase. It is only metastable, as another film that was found lies 1.54 eV a cell (96 meV per cation) lower in r²SCAN+rVV10, at the same lattice. Of the 96 bonds that that one's middle has as cut, it has broken 12, and it has made 0 new. As vectors they lie 0.52 Å from the crystal's, and have 124% of the differences between their lengths. The coordination there is 6.8. So it has left its phase, as it was cut. Of the compound's crystals that we calculated, each turned and strained to fit, the nearest to its middle is polar orthorhombic (Pca2₁), with the atoms a root-mean-square 0.04 Å off, and the next is rhombohedral (R3), at 0.28 Å.", "energies": {"about": "The film's energy over that of its crystal and the gases, for the area of its two faces, so it's their mean. The cell takes up 8 H2O, as free molecules at 0 K.", "surface_energy_J_per_m2": {"r²SCAN+rVV10": -0.634, "r²SCAN": -0.626, "PBEsol": -0.68, "LDA": -1.141, "one-shot HSE06": -0.408}, "the_compound's_usual_phase": "monoclinic (P2₁/c)", "the_film's_energy_over_that_phase's_crystal_and_the_gases_meV_per_cation": {"r²SCAN+rVV10": -52.0, "r²SCAN": -30.1, "PBEsol": -58.1, "LDA": -209.1, "one-shot HSE06": 39.7}, "its_own_crystal's_part_of_that_meV_per_cation": {"r²SCAN+rVV10": 127.8, "r²SCAN": 147.5, "PBEsol": 134.8, "LDA": 114.6, "one-shot HSE06": 155.5}, "coverage": "11.00 × (H2O taken up) per nm²", "energy_of_the_change_from_the_bare_film_eV": {"for": "each (H2O taken up)", "r²SCAN+rVV10": -1.544, "r²SCAN": -1.396, "PBEsol": -1.353, "LDA": -1.732, "one-shot HSE06": -1.192, "methods_agree_on_the_sign": "yes"}}, "r²SCAN+rVV10_stress": {"about": "The film's stress beyond its crystal's, as the mean of its two faces. It's positive where a face would shrink, and x is along the cell's first axis.", "surface_stress_N_per_m": {"xx": 1.26, "yy": 0.66, "xy": 0.0}}, "levels_eV": {"the_top's_vacuum_over_the_bottom's": {"r²SCAN+rVV10": -0.01, "r²SCAN": -0.01, "PBEsol": -0.01, "LDA": -0.01}, "about_the_edges": "Against the vacuum beside each face. The film's own edges are its last filled and first empty levels, wherever in the film they lie. The crystal's edges are those of the bulk, placed by the mean potential at the middle layers' cations, so they leave out surface states and confinement.", "the_film's_own_edges": {"r²SCAN+rVV10": {"top": {"ionisation_energy": 6.23, "electron_affinity": 0.96}, "bottom": {"ionisation_energy": 6.23, "electron_affinity": 0.97}, "gap": 5.26}, "one-shot HSE06": {"top": {"ionisation_energy": 6.95, "electron_affinity": 0.76}, "bottom": {"ionisation_energy": 6.96, "electron_affinity": 0.77}, "gap": 6.19}}, "the_crystal's_edges": {"r²SCAN+rVV10": {"top": {"ionisation_energy": 6.25, "electron_affinity": 1.08}, "bottom": {"ionisation_energy": 6.26, "electron_affinity": 1.09}, "gap": 5.17}, "one-shot HSE06": {"top": {"ionisation_energy": 6.97, "electron_affinity": 0.62}, "bottom": {"ionisation_energy": 6.97, "electron_affinity": 0.62}, "gap": 6.35}}, "change_in_the_crystal's_ionisation_energy_from_the_bare_film_as_the_faces'_mean": {"r²SCAN+rVV10": 0.0, "one-shot HSE06": 0.0, "methods_agree_on_the_sign": "too close to tell"}}, "r²SCAN+rVV10_structure": {"about": "Coordinations are Hoppe's effective ones, with their weighted bond lengths. An anion's charge is Bader's, with its hydrogens'. A face's anions are those down to 1.2 Å under its outer layer of cations.", "space_group_within_0.05_A": "P2_1/c", "its_cut_leaves_two_like_faces": true, "the_crystal": {"coordination": 6.8, "bond_A": 2.143, "bader_charge_e": 2.67, "anions": ["8 O on 4 cations at 2.21 Å, -1.34 e"]}, "layers_of_cations_from_the_top": {"coordination": [7.2, 5.9, 6.5, 6.6, 6.6, 6.5, 5.9, 7.2], "bond_A": [2.168, 2.1, 2.139, 2.137, 2.137, 2.139, 2.1, 2.168], "bader_charge_e": [2.7, 2.65, 2.67, 2.67, 2.67, 2.67, 2.65, 2.7]}, "spacings_between_them_A": [1.817, 1.808, 1.824, 1.794, 1.824, 1.808, 1.817], "their_changes_from_the_crystal's_percent": [0.8, 0.3, 1.2, -0.5, 1.2, 0.3, 0.8], "each_face's_anions_and_any_foreign_ones_inside": {"top": ["2 O on 3 cations at 2.08 Å, -1.29 e", "2 OH on 1 cation at 2.17 Å, -0.69 e", "2 OH on 3 cations at 2.35 Å, -0.70 e", "2 OH2 on 1 cation at 2.37 Å, -0.02 e"], "bottom": ["2 O on 3 cations at 2.08 Å, -1.29 e", "2 OH on 1 cation at 2.16 Å, -0.69 e", "2 OH on 3 cations at 2.35 Å, -0.70 e", "2 OH2 on 1 cation at 2.37 Å, -0.02 e"]}, "cell_A": [[5.042, 0.0, 0.0], [0.0, 7.212, 0.0], [0.0, 0.0, 31.6]], "fractional_positions": {"H": "0.1966 0.3336 0.7787; 0.8031 0.8341 0.7787; 0.7667 0.5542 0.7622; 0.2333 0.0537 0.7621; 0.6068 0.3664 0.7620; 0.3936 0.8661 0.7618; 0.4048 0.6235 0.7321; 0.5936 0.1249 0.7321; 0.0942 0.2550 0.2679; 0.9051 0.7560 0.2679; 0.8942 0.5135 0.2382; 0.1066 0.0132 0.2380; 0.7335 0.3259 0.2379; 0.2666 0.8255 0.2378; 0.6961 0.0460 0.2213; 0.3038 0.5455 0.2213", "O": "0.7893 0.4159 0.7634; 0.2109 0.9154 0.7632; 0.7239 0.7764 0.7542; 0.2758 0.2762 0.7542; 0.7324 0.1136 0.7112; 0.2661 0.6126 0.7112; 0.8033 0.5699 0.6873; 0.1948 0.0703 0.6871; 0.7278 0.8655 0.6500; 0.2685 0.3661 0.6496; 0.2288 0.7929 0.6395; 0.7680 0.2939 0.6394; 0.7528 0.5990 0.5917; 0.2472 0.0985 0.5917; 0.7500 0.0491 0.5797; 0.2502 0.5495 0.5795; 0.7533 0.3449 0.5346; 0.2499 0.8449 0.5345; 0.7495 0.7917 0.5230; 0.2542 0.2920 0.5229; 0.7542 0.0877 0.4772; 0.2495 0.5879 0.4771; 0.7499 0.5348 0.4655; 0.2532 0.0348 0.4655; 0.7501 0.8302 0.4205; 0.2498 0.3306 0.4203; 0.2525 0.7806 0.4083; 0.7469 0.2812 0.4083; 0.2682 0.0857 0.3606; 0.7292 0.5869 0.3606; 0.7689 0.0137 0.3504; 0.2282 0.5141 0.3501; 0.6952 0.3094 0.3129; 0.3036 0.8097 0.3127; 0.2328 0.2662 0.2889; 0.7664 0.7670 0.2888; 0.7754 0.1035 0.2458; 0.2243 0.6031 0.2457; 0.7115 0.4642 0.2368; 0.2890 0.9638 0.2366", "Hf": "0.0194 0.3340 0.7009; 0.9797 0.8337 0.7008; 0.4859 0.0892 0.6433; 0.5133 0.5891 0.6433; 0.9982 0.3257 0.5863; 0.0031 0.8256 0.5859; 0.4983 0.5671 0.5284; 0.5045 0.0672 0.5284; 0.0045 0.3124 0.4717; 0.9982 0.8125 0.4716; 0.5031 0.5541 0.4141; 0.4982 0.0540 0.4138; 0.9861 0.2905 0.3567; 0.0137 0.7906 0.3567; 0.4800 0.5459 0.2992; 0.5197 0.0456 0.2992"}}, "notes_on_the_results": {"doubts": ["Any faces with which it leaves its phase are passed over, so its faces needn't be those that it has at other thicknesses.", "The bare film that its change counts from is only metastable, 0.30 J/m² over one that has left the phase, in r²SCAN+rVV10.", "No barrier towards the lower film was calculated, so this one may only rest on a shoulder on the way there."]}, "run_times": ["a crystal's r²SCAN+rVV10 relaxation in VASP, with steps from PET-MAD, 6 runs (12 atoms): 264 to 519 s each on 8 vCPUs (AMD EPYC).", "a search of the faces with the learned potential PET-MAD, 5 runs (48 to 72 atoms): 199 to 1,286 s each on 16 vCPUs (AMD EPYC, Intel Xeon).", "a film's r²SCAN+rVV10 relaxation in VASP, with steps from PET-MAD, 15 runs (48 to 72 atoms): 359 to 2,193 s each on 16 vCPUs (AMD EPYC, Intel Xeon).", "relaxations with the learned potential PET-MAD, 5 runs (48 to 72 atoms): 55 to 169 s each on 8 vCPUs (AMD EPYC, Intel Xeon).", "a film's single points in VASP, in r²SCAN+rVV10, r²SCAN, PBEsol and the LDA, with Bader's charges by critic2, 2 runs (48 to 72 atoms): 530 to 956 s each on 16 vCPUs (AMD EPYC).", "a film's one-shot HSE06 single point in VASP, after one in r²SCAN+rVV10, 2 runs (48 to 72 atoms): 748 to 807 s each on 16 vCPUs (AMD EPYC).", "a crystal's single points in VASP, in r²SCAN+rVV10, r²SCAN, PBEsol and the LDA, with Bader's charges by critic2, 2 runs (12 atoms): 172 to 288 s each on 8 vCPUs (AMD EPYC, Intel Xeon).", "a crystal's one-shot HSE06 single point in VASP, after one in r²SCAN+rVV10, 3 runs (12 atoms): 135 to 157 s each on 8 vCPUs (AMD EPYC).", "a crystal's r²SCAN+rVV10 relaxation in VASP, with steps from PET-MAD, 3 runs (12 to 24 atoms): 415 to 482 s each on 16 vCPUs (AMD EPYC).", "a crystal's single points in VASP, in r²SCAN+rVV10, r²SCAN, PBEsol and the LDA, with Bader's charges by critic2 (12 atoms): 176 s on 16 vCPUs (AMD EPYC).", "a film's HSE06 single point in VASP, after one in r²SCAN+rVV10 (48 atoms): 4,043 s on 32 vCPUs (AMD EPYC).", "a crystal's HSE06 single point in VASP, after one in r²SCAN+rVV10 (12 atoms): 984 s on 32 vCPUs (AMD EPYC).", "a molecule's r²SCAN+rVV10 relaxation in VASP, and its single points in the other functionals (3 atoms): 457 s on 16 vCPUs (AMD EPYC)."]}